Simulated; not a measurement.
{"formula": "MnPd4Au7", "space_group": "P-1", "property": "band gap", "method": {"name": "HSE06, without phonons or spin–orbit coupling", "program": "dft", "known_error": "In our tests HSE06 closed several narrow gaps, of up to 0.3 eV, and an optical one of 0.75 eV. A zero can also be false where the real crystal has a lower symmetry."}, "notes": ["The remaining notes are on the crystal's structure and ground state.", "r²SCAN can give a metal moments that are too large, or that the real one lacks, and can choose the wrong order."], "values": {"band_gap_eV": 0.0}, "structure": {"cell": {"a": 4.956, "b": 5.724, "c": 7.504, "alpha": 101.15, "beta": 109.03, "gamma": 90.12}, "sites": [["Mn", "1a", 0, 0, 0], ["Pd", "2i", -0.0003, 0.6726, 0.6729], ["Pd", "2i", 0.4946, 0.0804, 0.3294], ["Au", "1c", 0, 0.5, 0], ["Au", "2i", 0.0041, 0.8358, 0.3349], ["Au", "2i", 0.4926, 0.4166, 0.6616], ["Au", "2i", 0.4979, 0.7545, 0.9977]], "relaxed_in": "r²SCAN", "starting_structure": "a calculated one from the Alexandria database"}, "ground_state": {"method": "r²SCAN", "program": "dft", "energy_above_hull_meV_per_atom": 21, "band_gap_eV": 0.0, "band_gap_with_spin_orbit_eV": 0.0, "magnetic_order": "antiferromagnetic"}, "run_times": {"this_property": ["HSE06 single point with band energies (24 atoms, 48 k-points, bands at 13 k-points, spin-polarised): 4.7 min on 32 vCPUs (Intel Xeon).", "HSE06 single point (24 atoms, 48 k-points, spin-polarised): 5.0 min on 32 vCPUs (Intel Xeon).", "Together these used 5.2 vCPU-hours."]}}